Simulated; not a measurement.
{"formula": "TaMoC", "space_group": "P4/nmm", "property": "optical response and colour of a metal", "method": {"name": "r²SCAN", "program": "dft", "known_error": "In our tests on 21 metals, its reflectance near 633 nm missed the measured one by 4 percentage points in the median, but by 19 to 28 in copper, TiN and AuAl₂, and in an earlier test by 38 in VN."}, "notes": ["The spectrum is that of independent particles, without local fields or spin–orbit coupling. The free electrons' damping isn't calculated, but taken as 0.1 eV. The transitions between bands are smeared by 0.1 eV, and their lifetimes, which would smooth peaks and dips, are left out.", "A reflectance is a flat surface's at normal incidence, and the colour is that of its mirror reflection in daylight. They and ε are means over polarisations. The film is free-standing and has that mean ε, and the sunlight is AM1.5G. The sphere is far smaller than the wavelength, and a value for a range is a mean over photon energy.", "The lowest plasmon is taken as the first energy at which ε₁ rises through zero with an ε₂ under 2, or under 5 if that zero is sharp. The strongest peak of energy loss can lie far higher. Over 8 eV ε₁ often grazes zero, so the plasmon can be many eV wide, and another zero could have counted. Its energy hasn't been tested against measurement."], "structure": {"origin_choice": 2, "cell": {"a": 3.168, "c": 7.684}, "sites": [["Ta", "2c", 0.25, 0.25, 0.1437], ["Mo", "2c", 0.25, 0.25, 0.587], ["C", "2c", 0.25, 0.25, 0.8627]], "relaxed_in": "r²SCAN", "starting_structure": "a guess, made by putting other elements into another crystal's structure, and relaxing or resizing it with learned potentials"}, "values": {"unscreened_plasma_energy_of_free_electrons_eV": 6.08, "least_unscreened_plasma_energy_over_polarisations_eV": 5.72, "polarisation_of_plasmon_and_onset": "none, as they are those of the mean ε", "lowest_plasmon_eV": 12.05, "interband_onset_eV": null, "reflectance_percent": {"450 nm": 50, "550 nm": 57, "633 nm": 56, "650 nm": 56}, "permittivity_at_633_nm": {"ε1": 4.0, "ε2": 26}, "interband_ε2": {"0.5 eV": 39, "0.75 eV": 21, "1 eV": 25, "1.25 eV": 22, "1.5 eV": 22, "2 eV": 25, "3 eV": 13, "5 eV": 16}, "colour_CIELAB": {"L*": 80, "a*": -2, "b*": 6, "C*": 7}, "sunlight_absorbed_by_an_opaque_piece_percent": 40, "daylight_through_a_10_nm_film_percent": 19, "width_of_hyperbolic_range_eV": 0.0, "absorption_of_a_small_sphere_in_water_um2_per_um3": {"400 to 700 nm": 14, "700 to 1350 nm": 5.4}, "mean_interband_ε2_from_800_to_2500_nm": 24}, "ground_state": {"method": "r²SCAN", "program": "dft", "energy_above_hull_meV_per_atom": 3, "magnetic_order": "none"}, "notes_on_the_results": {"notes": ["The free electrons' plasma energy is 6.08 eV (6.2 across c and 5.7 along c). The mean ε₁ first rises through zero at 1.56 eV, but with an ε₂ of 22 that is too damped to count as a plasmon. The lowest zero that is sharp, or has little loss, is the plasmon at 12.05 eV.", "Up to 8 eV, the mean ε₂ of the transitions between bands has a local peak of 21 at 4.2 eV. It is already over 1 at 0.3 eV, the lowest energy that is looked at, so no onset is given. A clear window, in which it stays under 1 just above the plasmon, is looked for only where the plasmon lies under 5 eV.", "At 633 nm, depending on the polarisation, it reflects 55% across c and 57% along c, a contrast of 3 points by the unrounded values.", "Between 0.5 and 5 eV, a small sphere of it in water absorbs with its most prominent peak at 3.20 eV, where its cross-section for each volume is 21 μm² per μm³ and ε is 3.1 + 13i. By 5 eV that cross-section has risen further, to 33. The sphere's plasmon needs ε₁ near −3.5 and a small ε₂.", "From 1.08 eV to 1.85 eV, ε₁ is negative for one polarisation and positive for another, and that is the widest of several such stretches. But to count as hyperbolic it has to be larger in size than ε₂ in both, and no such range is 0.05 eV wide. Within that stretch it comes nearest at 1.34 eV, where ε is −7.2 + 24i across c and 6.5 + 22i along c."]}, "run_times": {"this_property": ["r²SCAN single point with independent-particle optics (6 atoms, 768 k-points, 45 empty bands): 9.7 min on 4 vCPUs (AMD EPYC)."]}}